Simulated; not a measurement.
{"film": "amorphous Ga₂O₃", "defect": "one H in an oxygen vacancy", "method": "Plane-wave PAW DFT in VASP 6.6.1, with the potentials In_d, Ga_d_GW, Zn, O and H, at 450 eV, in a periodic amorphous cell of about 72 metal atoms, made self-consistent at the one k-point (¼, ¼, ¼). Each run begins with a rough one in PBEsol, which in a charged cell gives a BRMIX warning, as it starts from neutral atoms. Every run is a single point at a structure that r²SCAN relaxed in our DFT code, in a cell that a learned potential had quenched. A defect's structure is a minimum from a search about one site. It needn't be the lowest there, nor its charge the stable one. The cell has one defect for about 100 O, and a uniform background cancels any charge. Its O are matched to the perfect film's by the least movement, which also names any vacant site, and a distance from the defect is from the nearest of that site and its H. r²SCAN and LAK are meta-GGAs, and HSE06 is a screened hybrid. A shift is a core electron's binding energy, as XPS sees it, less its element's mean in the perfect cell. An initial-state shift has no hole, and is that of the depth of r²SCAN's 1s level, for the metals too. A shift with the hole comes from the cost in total energy of taking an electron from one atom's O 1s, In 3d, Ga 2p or Zn 2p shell and out of the cell, while the valence electrons relax, without spin, and the atoms and the other core electrons are held. That cost less the 1s level's depth is set against its mean over eight O, or two atoms of that metal, drawn at random from the perfect cell, and the difference is added to the initial-state shift. A defect's cell is aligned with the perfect one on the levels of the half of the atoms that lie furthest from the defect. The atoms described are any hydroxyl's O, the nearest metal to any H on metal and, where electrons are trapped, the nearby metal or pair of metals whose spheres gain most s electrons in r²SCAN. Beside an H, those must also match the metals that hold the electrons in our DFT code. If that leaves no O or no metal, the most changed one is added, which is that within 4 Å whose 1s level the defect moves most, up or down. In, Ga and Zn count as bonded to O within 2.65, 2.35 and 2.5 Å, and to H within 2.45, 2.2 and 2.25, and H to O within 1.3.", "film's_making": "The film is modelled by 8 cubic, periodic and stoichiometric cells of 180 atoms, with no surface and no hydrogen of their own. A learned potential cooled each from a melt, at 10 K/ps from 1,900 to 700 K, at no pressure. r²SCAN relaxed the cells to zero pressure, though a cube keeps a shear stress of about 1 GPa, and aged them: it put a vacancy (neutral, and +2) or a proton at each O, or a hydride beside each metal atom, relaxed, undid that and relaxed again, and kept any form that was over 0.04 eV lower with no O–O or metal–metal bond. A wider search can still find lower ones. A sputtered or ALD film isn't made so, and its structure may differ.", "known_errors": "An initial-state shift can have the wrong sign beside a defect: in our first 450 or so defects, r²SCAN's hole added 0.4 to 1.0 eV at a hydroxyl, and took 0.3 to 1.0 eV from a metal with trapped electrons, 0.2 ± 0.1 from a hydride's metal and 0.1 ± 0.2 from an O beside a vacancy. Beside a charged defect that was alone, with no free carriers, the shifts would be roughly 0.2 eV higher for each positive charge and lower for each negative one, which can be 100% of them, and that isn't added. The few drawn atoms leave the zero of the shifts with a hole unsure by about 0.04 eV, or 8% of a shift of 0.5 eV. In five defects' cells, a cutoff of 600 eV or four k-points moved r²SCAN's shifts by at most 0.01 eV, or 2% of their mean size. Between gases, such shifts were within about 5% of those of PySCF with all electrons, though each metal had only two or three gases. No larger cell was tried, and no second code has repeated a film.", "lab_check": "Against hydroxyls' measured O 1s shifts in eight crystalline hydroxides and oxyhydroxides, r²SCAN's were 14% (0.16 eV) off on average, mostly too small, which passes our bar of 25%. LAK's and HSE06's were 12% off. In amorphous InGaZnO₄, ZnGa₂O₄ and ZnAl₂O₄, seven separations of O 1s from a metal's line, less the same in that metal's own oxide, were 92% (0.23 eV) off in r²SCAN, which misses that bar, though the sources themselves scatter by 0.1 to 0.3 eV. The shifts of metal–metal bonds in GaSe and InSe had the right sign and were 33% too small, but are too few for a test. No shift at a vacancy or a hydride was checked.", "series": "XPS shifts: single H atoms in oxygen vacancies in amorphous Ga₂O₃", "cell": {"name": "cell 6, site 112", "atoms_with_no_defect": "Ga72 O108", "side_Å": 12.91, "film's_density_g/cm³": 5.26}, "charge": "−1", "hydrogen_is": "H on metal", "metals_about_the_vacant_site_in_the_perfect_film": "Ga3", "atoms_within_4_Å_of_the_defect_or_described_below,_by_their_numbers_in_this_cell,_xyz_in_Å": "the vacant site: -0.48 -1.45 0.18; H 179: 0.00 0.00 0.00; Ga 4: -0.80 0.26 1.27; Ga 10: -1.35 -2.40 -0.82; Ga 16: 0.83 -2.80 0.12; O 85: -0.40 1.28 -2.15; O 112: 2.14 1.03 -0.95; O 128: -0.48 -1.62 -2.47; O 129: 1.29 -2.56 1.98; O 177: 0.28 -0.09 2.76; O 73: -2.90 -1.41 -1.31; O 105: 2.14 -1.84 -0.93; O 149: -1.08 2.06 1.70; O 104: -2.67 0.14 1.28; O 109: -1.65 -2.40 2.84; O 84: 0.55 -4.00 -1.41; Ga 2: -1.32 2.63 -1.27; Ga 33: -3.68 -0.95 0.28; Ga 20: 1.95 -0.88 2.47; O 79: 3.05 0.06 1.28; Ga 8: 2.72 1.85 0.55; Ga 6: 1.37 -1.66 -2.61; Ga 24: -1.17 -0.06 -3.15; O 91: -2.29 -4.08 -0.93; Ga 44: 1.54 1.55 -2.66; Ga 47: 3.48 -0.66 -0.40; O 93: -0.18 3.60 -0.18; O 141: -3.83 -2.67 0.96; O 127: 1.86 2.58 1.94; Ga 51: -0.33 -3.49 3.31; Ga 40: 0.17 3.42 1.87; O 82: -3.06 2.39 -0.42; O 161: 2.32 -4.27 0.38; O 81: 2.09 -0.12 -3.40; Ga 67: -2.90 2.31 1.50", "about_this_form": ["Its H is bonded as at charge +1, and metals nearby trap the two further electrons. Except in Ga-rich films with no In, such forms nearly always lie over their site's form at +1 in HSE06, even with the Fermi level at the conduction edge."], "atoms": [{"line": "O 1s of atom 161", "is": "the most changed O within 4 Å", "neighbours_(and_how_many_O_each_metal_has)": "Ga at 1.89 Å (5 O), Ga at 1.90 Å (4 O), Ga at 1.99 Å (5 O), Ga at 2.10 Å (4 O)", "from_the_defect_Å": 3.97, "in_the_perfect_film": "Ga at 1.92 Å (4 O), Ga at 1.93 Å (4 O), Ga at 1.95 Å (5 O), Ga at 2.07 Å (5 O)", "moved_from_there_Å": 0.08, "initial-state_shift_in_r²SCAN_eV": 0.75, "of_which_the_change_from_the_perfect_film_eV": -0.43, "shift_with_the_hole_eV": {"r²SCAN": 0.66, "LAK": 0.66, "HSE06": 0.68}}, {"line": "Ga 2p of atom 4", "is": "the nearest metal to an H on metal", "neighbours": "O at 1.87, 1.87 and 1.87 Å; H at 1.52 Å; nearest metal Ga at 2.94 Å", "from_the_defect_Å": 1.52, "in_the_perfect_film": "O at 1.83, 1.86, 1.86 and 1.92 Å; nearest metal Ga at 2.97 Å", "moved_from_there_Å": 0.5, "initial-state_shift_in_r²SCAN_eV": -0.14, "of_which_the_change_from_the_perfect_film_eV": -0.35, "shift_with_the_hole_eV": {"r²SCAN": -0.26, "LAK": -0.27, "HSE06": -0.27}}, {"line": "Ga 2p of atom 10", "is": "a metal with a share of the trapped electrons", "neighbours": "O at 1.91, 1.93 and 2.02 Å; nearest metal Ga at 2.40 Å", "from_the_defect_Å": 1.63, "in_the_perfect_film": "O at 1.88, 1.90, 1.93, 1.93 and 1.96 Å; nearest metal Ga at 2.77 Å", "moved_from_there_Å": 0.36, "s_electrons_gained_in_r²SCAN": 0.18, "initial-state_shift_in_r²SCAN_eV": 0.06, "of_which_the_change_from_the_perfect_film_eV": 0.1, "shift_with_the_hole_eV": {"r²SCAN": -0.39, "LAK": -0.39, "HSE06": -0.41}}, {"line": "Ga 2p of atom 16", "is": "a metal with a share of the trapped electrons", "neighbours": "O at 1.94, 1.94, 1.96 and 2.10 Å; nearest metal Ga at 2.40 Å", "from_the_defect_Å": 1.88, "in_the_perfect_film": "O at 1.85, 1.87, 1.89, 1.93 and 2.07 Å; nearest metal Ga at 2.78 Å", "moved_from_there_Å": 0.21, "s_electrons_gained_in_r²SCAN": 0.09, "initial-state_shift_in_r²SCAN_eV": 0.21, "of_which_the_change_from_the_perfect_film_eV": 0.0, "shift_with_the_hole_eV": {"r²SCAN": -0.24, "LAK": -0.25, "HSE06": -0.26}}], "other_atoms_within_4_Å": {"columns": "the atom (and its neighbours), its distance from the defect in Å, its initial-state shift in r²SCAN, and the change in that from the perfect film, in eV", "rows": ["O 85 (Ga3) 2.53 0.23 -0.04", "O 112 (Ga3) 2.55 -0.58 -0.04", "O 128 (Ga3) 2.65 0.16 -0.05", "O 129 (Ga4, was Ga3) 2.76 0.31 -0.16", "O 177 (Ga3) 2.77 0.25 -0.13", "O 73 (Ga3) 2.84 0.23 0.03", "O 105 (Ga3) 2.88 0.47 -0.13", "O 149 (Ga3) 2.88 -0.32 -0.05", "O 104 (Ga3) 2.92 -0.04 -0.15", "O 109 (Ga2) 3.05 -0.84 -0.38", "O 84 (Ga3) 3.17 -0.70 -0.32", "Ga 2 (4 O) 3.20 0.26 0.13", "Ga 33 (4 O) 3.24 0.11 0.07", "Ga 20 (4 O) 3.27 0.38 -0.05", "O 79 (Ga3) 3.31 0.45 0.00", "Ga 8 (4 O) 3.33 -0.05 0.09", "Ga 6 (4 O) 3.35 0.04 -0.09", "Ga 24 (4 O) 3.37 -0.22 0.00", "O 91 (Ga3) 3.38 -0.06 0.10", "Ga 44 (5 O) 3.44 -0.03 0.03", "Ga 47 (5 O) 3.56 0.42 0.05", "O 93 (Ga3) 3.61 -0.09 -0.02", "O 141 (Ga3) 3.65 0.10 0.06", "O 127 (Ga3) 3.72 0.17 0.18", "Ga 51 (5 O, was 4 O) 3.73 -0.07 -0.21", "Ga 40 (5 O) 3.90 -0.11 -0.12", "O 82 (Ga3) 3.90 0.59 0.19", "O 81 (Ga3) 3.99 0.06 -0.02", "Ga 67 (5 O) 4.00 0.00 0.19"]}, "initial-state_shifts_in_r²SCAN_of_the_cell's_107_O": {"mean_change_from_the_perfect_film_of_the_19_within_4_Å_eV": -0.07, "greatest_eV": {"here": 0.97, "at_the_same_sites_in_the_perfect_film": 1.18}, "number_over_+0.8_eV": {"here": 1, "at_the_same_sites_in_the_perfect_film": 2}}, "rough_addition_to_the_shifts_beside_the_defect_if_it_were_alone,_with_no_background_or_free_carriers,_as_a_point_charge_in_the_film's_calculated_static_permittivity_eV": -0.23, "mean_seconds_for_one_hole_on_16_vCPUs,_with_the_last_two_starting_from_r²SCAN's_orbitals": {"the start in PBEsol": 252, "r²SCAN": 351, "LAK": 368, "HSE06": 2522}, "run_times": ["r²SCAN ground state, with core levels and field gradients, in VASP, 2 runs (180 atoms): 630 to 647 s each on 16 vCPUs (AMD EPYC).", "single points with a core hole in r²SCAN, then LAK, then HSE06, in VASP, 4 runs (180 atoms): 2,938 to 4,224 s each on 16 vCPUs (AMD EPYC, Intel Xeon).", "LAK ground state, with core levels and field gradients, in VASP (180 atoms): 535 s on 16 vCPUs (AMD EPYC).", "HSE06 ground state, with core levels and field gradients, in VASP (180 atoms): 3,149 s on 16 vCPUs (AMD EPYC)."]}